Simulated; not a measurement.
{"formula": "Sr2CaBN3", "space_group": "P4/mmm", "property": "point defect", "of": {"defect": "Ca on Sr's site"}, "method": {"name": "r²SCAN supercell at one k-point, searched from several starting structures in PBEsol, corrected for its size, and set against HSE06's band edges", "program": "VASP 6.6.1, with our DFT code for the band edges and the permittivity, and pydefect 0.10.1 for the correction"}, "notes": ["Charges from +2 to −2 were calculated, in a supercell of 56 atoms whose images lie 10.5 Å apart. There, at one mean-value k-point, away from Γ, VASP relaxed 18 defect structures with PBEsol, and then, with r²SCAN, the best at each charge that the defect held. A relaxation stops, often at its first step in the second functional, once it is predicted to gain under 4 meV more in the first or 8 meV in the second, and that gain is counted. One that runs out of steps may have up to 50 meV left. The size correction (after Kumagai and Oba) uses a static permittivity of 24 to 124 by axis.", "N₂ is taken as no richer than at 1000 K and 1 bar, and all else is at 0 K.", "An electron that might trap itself beside it wasn't sought. Only the nearest neighbours are listed, so longer bonds may be left out.", "The remaining notes are on the crystal's structure and ground state.", "The gap in r²SCAN is typically 20 to 30% too narrow, by our tests."], "caution": "Some of these results are doubtful; see the notes after them.", "structure": {"cell": {"a": 3.716, "c": 8.379}, "sites": [["Sr", "2g", 0, 0, 0.2849], ["Ca", "1c", 0.5, 0.5, 0], ["B", "1d", 0.5, 0.5, 0.5], ["N", "1a", 0, 0, 0], ["N", "2h", 0.5, 0.5, 0.3392]], "relaxed_in": "r²SCAN", "starting_structure": "a calculated one, made by putting other elements into a structure from the Materials Project or the Crystallography Open Database and relaxing it with the learned potential PET-OMat"}, "values": {"host_band_gap_eV": 1.7, "stable_charges": [0], "transition_levels": [], "formation_energy_with_fermi_level_at_valence_band_top_eV": {"0": 0.0, "-1": 2.17}, "formation_energy_with_fermi_level_in_mid_gap_eV": 0.0, "growth_for_these_energies": {"favours_the_defect": "most", "chemical_potentials_from_elements_at_0_K_eV": {"Ca": -0.9, "Sr": -0.53}, "in_equilibrium_with": ["the phases into which the crystal would decompose, in its place", "solid Ca₃BN₃ from the Materials Project", "solid Sr₃BN₃ (structure by analogy)"]}}, "ground_state": {"method": "r²SCAN", "program": "our DFT code", "energy_above_hull_meV_per_atom": 18, "magnetic_order": "none"}, "notes_on_the_results": {"notes": ["Aligned by the mean electrostatic potential, HSE06's valence-band top lies 0.41 eV below r²SCAN's, and its conduction-band bottom 0.04 eV above r²SCAN's, whose gap is 1.25 eV with the supercell's settings. Unless it is said below, a deep level stays put while those edges move, so its depth changes by that edge's shift.", "The defect is neutral at every Fermi level, with no level in the gap. No negative state was found to be stable in the gap (though the crossing (0/−1) lies only 0.47 eV inside the conduction band).", "At a charge of 0, it has 5 N at 2.26 to 2.59 Å, where Sr had 5 N at 2.39 to 2.67 Å.", "These energies put the crystal 18 meV per atom above its competing phases of other formulas, which is within the functional's error, so it is taken as level with them, which narrows the chemical potentials' range or fixes them.", "With the Fermi level at the valence-band top, the formation energy is 2.30 eV at a charge of +2, 2.76 eV at +1 and 4.45 eV at −2. By these runs those charges are never stable, and in a larger cell the defect may not keep them."], "on_the_method": {"known_error": "This sort of defect wasn't checked systematically, but donors' levels deeper than 0.1 eV were 0.4 eV from measured ones on average, and anion vacancies' 0.6 eV; formation energies were 0.5 eV off for Schottky and Frenkel pairs, nearly all in halides, and a like calculation of neutral oxygen vacancies was 0.8 eV off."}}, "run_times": {"this_property": ["Our DFT code, r²SCAN single point (7 atoms, 72 k-points): 5 s on 4 vCPUs (AMD EPYC).", "Our DFT code, HSE06 single point with band energies (7 atoms, 128 k-points, bands at 1 k-point): 24 s on 16 vCPUs (AMD EPYC).", "Our DFT code, r²SCAN single point with band energies (7 atoms, 216 k-points, bands at 4 k-points): 5 s on 4 vCPUs (AMD EPYC).", "Our DFT code, r²SCAN DFPT Γ-point phonons, permittivity and Born charges with their ground state (7 atoms, 196 k-points, further k-points of its own for the field's response): 16 s on 16 vCPUs (AMD EPYC).", "Our DFT code, r²SCAN DFPT Γ-point phonons with their ground state (7 atoms, 768 k-points): 27 s on 16 vCPUs (AMD EPYC).", "pydefect, finite-size charge corrections, 21 runs: 2 to 3 s each on 4 vCPUs (AMD EPYC), summing to 52 s.", "Its runs, timed or not, include those on the perfect crystal, and any on an element, but not those behind its hull of competing phases."]}}